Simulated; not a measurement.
{"formula": "CsPbGaTe3", "space_group": "Cmcm", "property": "electric field gradients and quadrupole couplings", "method": {"name": "r²SCAN+rVV10", "program": "dft", "known_error": "In our tests on 74 crystals, 83 quadrupole couplings of various elements lay typically 10% from the measured ones, and within 25% four times in five, though small ones can be far off."}, "notes": ["The gradients are for atoms at rest. Vzz is the tensor's principal value of largest size. A coupling is the size of eQVzz/h, for the isotope's tabulated quadrupole moment Q (Stone, IAEA, INDC(NDS)-0833, 2021). A site's number counts its element's sites in the structure's order.", "Spin–orbit coupling is left out, which can move the gradients at and beside Pb and Te. In our tests it moved some heavy elements' by next to nothing, and Bi's in Bi₂Se₃ by over half.", "We haven't compared a gradient at Pb with measurement, so the known error doesn't cover it.", "The remaining notes are on the crystal's structure and ground state.", "The ground state's two gaps alone don't show whether spin–orbit coupling has inverted the bands.", "Without spin–orbit coupling, the gap in r²SCAN+rVV10 of a compound of Pb, Bi or Po can be far wider than the real one, as it is in PbTe and Bi₂Te₃.", "With spin–orbit coupling a gap in r²SCAN+rVV10 is usually too narrow, unless the bands are inverted, so it needn't be nearer the real one than the gap without."], "structure": {"cell": {"a": 4.465, "b": 16.739, "c": 12.182}, "sites": [["Cs", "4c", 0, 0.2637, 0.25], ["Pb", "4a", 0, 0, 0], ["Ga", "4c", 0, 0.5505, 0.25], ["Te", "4c", 0, 0.9506, 0.25], ["Te", "8f", 0, 0.3694, 0.5674]], "relaxed_in": "r²SCAN+rVV10", "starting_structure": "a calculated one from the Open Quantum Materials Database"}, "values": {"sites": {"Cs": {"Vzz_1e21_V_per_m2": 2.88, "asymmetry": 0.29, "isotope": "133Cs", "quadrupole_coupling_size_MHz": 0.239, "highest_NQR_line_MHz": 0.051}, "Pb": {"Vzz_1e21_V_per_m2": 6.23, "asymmetry": 0.13}, "Ga": {"Vzz_1e21_V_per_m2": -6.52, "asymmetry": 0.42, "Vzz_axis": "along c", "isotope": "69Ga", "quadrupole_coupling_size_MHz": 27.0, "highest_NQR_line_MHz": 13.9}, "Te1": {"Vzz_1e21_V_per_m2": 20.8, "asymmetry": 0.11}, "Te2": {"Vzz_1e21_V_per_m2": 32.6, "asymmetry": 0.22}}}, "ground_state": {"method": "r²SCAN+rVV10", "program": "dft", "energy_above_hull_meV_per_atom": 38, "magnetic_order": "none"}, "notes_on_the_results": {"notes": ["By Löwdin's projections, Ga's p orbital along the axis of Vzz holds 0.66 electrons, and the two across it 0.60 each on average. These counts move charge from anions to cations, so they compare only between sites with like neighbours, and to about 0.03 electron. In our tests an imbalance of under 0.2 electron followed the gradient poorly."]}, "run_times": {"this_property": ["r²SCAN+rVV10 single point with electric field gradients (12 atoms, 96 k-points): 47 s on 4 vCPUs (Intel Xeon).", "r²SCAN+rVV10 single point (12 atoms, 96 k-points): 65 s on 4 vCPUs (Intel Xeon).", "Together these used 7.5 vCPU-minutes."]}}